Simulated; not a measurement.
{"formula": "BaMn2Sb2", "space_group": "I4/mmm", "property": "relaxed structure and ground state", "method": {"name": "PBE0", "program": "dft", "in_general": "The crystal is relaxed with density functional theory in a plane-wave PAW code, using PBE0, a hybrid functional with a quarter of exact exchange, with spin. DFT starts from a learned potential's guess (PET-MAD or PET-OMat) where that lies near the starting structure, and from the starting structure too where the guess goes far. A few collinear magnetic orders are tried wherever a moment survives, and the relaxation keeps the starting symmetry unless such an order lowers it. All this is at 0 K, for perfectly ordered crystals, without zero-point energy, spin–orbit coupling, a Hubbard U or long-range dispersion forces. Here r²SCAN relaxes each crystal first and searches its magnetic orders. PBE0 then relaxes it again on a coarser k-mesh, and its energy is corrected to the usual mesh by the change that r²SCAN shows between the two. In HSE06, where we tested it, that leaves an error of about 2 meV per atom in an insulator, and up to 20 in a metal. Where both functionals give a crystal no moments and a gap of over 0.15 eV, and r²SCAN shows that the coarser mesh displaces its structure, that is corrected in the same way."}, "structure": {"cell": {"a": 4.465, "c": 14.495}, "sites": [["Ba", "2a", 0, 0, 0], ["Mn", "4d", 0, 0.5, 0.25], ["Sb", "4e", 0, 0, 0.3659]], "relaxed_in": "PBE0", "starting_structure": "a calculated one from the Materials Project", "before_relaxation": {"space_group": "I4/mmm", "cell": {"a": 4.53, "c": 12.944}, "sites": [["Ba", "2a", 0, 0, 0], ["Mn", "4d", 0, 0.5, 0.25], ["Sb", "4e", 0, 0, 0.3638]]}}, "values": {"volume_Å3_per_atom": 28.9, "density_g_per_cm3": 5.64, "formation_energy_eV_per_atom": -0.812, "band_gap_eV": 1.45, "least_direct_gap_eV": 1.74, "magnetic_order": "antiferromagnetic", "net_spin_moment_μB_per_formula_unit": 0.0, "largest_atomic_spin_moment_μB": 4.41}, "notes_on_the_results": {"notes": ["Relaxed BaMn₂Sb₂: space group I4/mmm, 5 atoms in the primitive cell, 28.90 Å³ per atom, 5.64 g/cm³", "Neighbours: Ba has 8 Sb at 3.71 Å. Mn has 4 Sb at 2.79 Å and 4 Mn at 3.16 Å. Sb has 4 Mn at 2.79 Å and 4 Ba at 3.71 Å. The shortest Sb–Sb distance is 3.89 Å.", "Formation energy: −0.812 eV per atom, from bcc Ba (space group Im-3m), antiferromagnetic δ-Mn (space group Im-3m, not its usual form) and rhombohedral Sb (space group R-3m).", "Magnetism: antiferromagnetic, with no net moment. Spins are opposed in all of the Mn–Mn pairs at 3.16 Å and in none at 4.46 Å. The spins form alternating (101) layers, 2.1 Å apart. The moments within atomic spheres, whose radii are about 0.4 of each atom's shortest bond and so grow with it, are Mn ±4.41 μB. r²SCAN searched the magnetic orders from 12 collinear starts, and its best with opposed spins was then relaxed in PBE0, as were parallel spins. In PBE0 it lies 239 meV per Mn below them, give or take 50 on these k-meshes. So that difference isn't given as the energy between orders. In r²SCAN itself, the best order with opposed spins lies 307 meV per Mn below parallel spins. The parallel state has little or no gap there.", "r²SCAN had relaxed the crystal to 28.17 Å³ per atom.", "Band gap (PBE0): 1.45 eV, indirect, from a point near k = (0.2, 0.2, 0) to a point near k = (0, 0, 0.67). The least direct gap is 1.74 eV, at Γ. On this structure r²SCAN's gap is 0.55 eV, from a point near k = (0.03, 0.03, 0) to a point near k = (0, 0, 0.65), and its least direct gap is 0.82 eV. Here k is in the reciprocal axes of the conventional cell."]}, "run_times": {"this_calculation": ["r²SCAN single point, 22 runs (spin-polarised): from 5 s (5 atoms, 75 k-points) to 26 s (5 atoms, 800 k-points) on 4 vCPUs, summing to 4.2 min.", "r²SCAN single point (10 atoms, 144 k-points, spin-polarised, light settings): 5 s on 16 vCPUs (AMD EPYC).", "r²SCAN relaxation, 2 runs (5 atoms, spin-polarised): 26 s (147 k-points, 6 steps) and 28 s (256 k-points, 7 steps) on 4 vCPUs (Intel Xeon).", "r²SCAN relaxation (5 atoms, 288 k-points, spin-polarised, 4 steps): 9 s on 16 vCPUs (Intel Xeon).", "PBE0 single point, 2 runs (5 atoms, 75 k-points, spin-polarised): 17 s to 1.9 min each on 16 vCPUs.", "PBE0 single point, 3 runs (5 atoms, 75 k-points, spin-polarised): 55 s to 3.9 min each on 16 vCPUs, summing to 6.6 min.", "PBE0 relaxation (5 atoms, 75 k-points, spin-polarised, 4 steps): 39 s on 16 vCPUs (AMD EPYC).", "PBE0 relaxation (5 atoms, 75 k-points, spin-polarised, 5 steps): 5.3 min on 16 vCPUs (AMD EPYC).", "r²SCAN single point with band energies, 3 runs (5 atoms, 288 k-points, spin-polarised): from 13 s (bands at 15 k-points) to 26 s (bands at 87 k-points) on 4 vCPUs (Intel Xeon), summing to 56 s.", "PBE0 single point with band energies, 2 runs (5 atoms, 75 k-points, spin-polarised): 32 s (bands at 1 k-point) and 55 s (bands at 7 k-points) on 16 vCPUs (AMD EPYC).", "Together these used 4.8 vCPU-hours."]}}